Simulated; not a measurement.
{"formula": "Tb2Cu2In", "space_group": "P4/mbm", "property": "orbital make-up of the electronic states", "method": {"name": "r²SCAN, with Löwdin's projections of the states", "program": "our DFT code", "known_error": "In our tests on 61 crystals, our DFT code and VASP agreed within 0.05 eV on a centre and 1 point on a share nine times in ten, but another choice of orbitals often changes a share by 10 to 60% of itself, and typically moves a centre by 0.1 eV, or by 0.3 for an early metal's d and 0.7 for a metal's p."}, "notes": ["Our DFT code projects the states on free atoms' orbitals, made orthogonal by Löwdin's method, and our own script averages over energy, so counts and shares are approximate.", "A shell's centre is the mean energy of the middle 80% of its filled states, over all its element's atoms, and its marks are the means around their 10% and 90% points. Its count includes its share of the bonds, so a formally empty shell has one too.", "Energies are from the Fermi level, and states are counted down to −12 eV, or −17 for Tb 5d, In 5s and In 5p. A shell may have gaps between its marks, so its centre is a mean and needn't be a level. Weight in a distant band can pull a mark far out, and the centre too.", "Densities of states are of both spins, and are converged to about 5%, except beside narrow peaks and in dips. Those at the Fermi level are averaged over about 0.1 eV, so beside a steep edge they take in its tail.", "The rest of the states lies in shells that aren't named, such as most elements' outer s, or in no orbital, as between the atoms. Most metals' empty p shells aren't projected on, so their neighbours' counts and shares take in part of that weight.", "The d shell of Tb is wide enough to take in part of the neighbours' states, so its weight in the filled states and at the Fermi level can be too high.", "These states are calculated without spin–orbit coupling, which would split In 5p.", "The remaining notes are on the crystal's structure and ground state.", "Tb is calculated as trivalent, with its 4f electrons held in the core, so their moment and levels are left out. Its PAW file is pslibrary's, regenerated with an added f projector that was set by agreement with VASP."], "values": {"filled_shells": {"Tb 5d": {"electrons_per_atom": 2.3, "centre_eV": -2.14, "lower_mark_eV": -4.9, "upper_mark_eV": -0.2}, "Cu 3d": {"electrons_per_atom": 9.7, "centre_eV": -3.38, "lower_mark_eV": -3.9, "upper_mark_eV": -2.8}, "In 5s": {"electrons_per_atom": 1.2, "centre_eV": -5.74, "lower_mark_eV": -7.2, "upper_mark_eV": -2.4}, "In 5p": {"electrons_per_atom": 2.5, "centre_eV": -2.08, "lower_mark_eV": -4.8, "upper_mark_eV": -0.4}}, "states_at_the_fermi_level_per_eV_per_atom": 0.73, "mean_states_per_eV_per_atom_in_ranges_from_the_fermi_level": {"−1.5 to 0 eV": 0.56, "−0.3 to 0 eV": 0.7, "0 to 0.3 eV": 0.62, "0 to 1.5 eV": 0.6}, "shares_at_the_fermi_level_percent": {"Tb 5d": 60, "In 5p": 15, "Cu 3d": 5, "In 5s": 1, "the rest": 19}, "states_at_the_fermi_level_per_eV_per_atom_of_its_element": {"Tb 5d": 1.11, "Cu 3d": 0.095, "In 5s": 0.023, "In 5p": 0.55}}, "structure": {"cell": {"a": 7.516, "c": 3.723}, "sites": [["Tb", "4g", 0.1739, 0.6739, 0], ["Cu", "4h", 0.3808, 0.8808, 0.5], ["In", "2b", 0, 0, 0.5]], "relaxed_in": "r²SCAN", "starting_structure": "a calculated one from the Materials Project"}, "ground_state": {"method": "r²SCAN", "program": "our DFT code", "energy_above_hull_meV_per_atom": 0, "magnetic_order_without_4f_moments": "none"}, "notes_on_the_results": {"notes": ["Within 1.5 eV of the Fermi level the density of states, per eV and atom and averaged over about 0.1 eV, is highest (0.73) at the Fermi level. Within 1.5 eV of the Fermi level it is lowest (0.38) at the upper end of that range."]}, "run_times": {"this_property": ["Our DFT code, r²SCAN single point with density of states (10 atoms, 250 k-points, 1,458-point k-mesh for the density of states): 26 s on 16 vCPUs (AMD EPYC)."]}}